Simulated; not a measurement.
{"formula": "GeS", "space_group": "Imm2", "property": "dielectric response", "method": {"name": "r²SCAN perturbation theory for the field, and r²SCAN+rVV10 finite displacements for the vibrations, at 0 K", "program": "dft", "known_error": "In our tests against measurements, in r²SCAN, electronic permittivities of main-group and closed-shell compounds were typically 4% too high (65 crystals), and static ones under 20 were 4% off (85, mostly measured at room temperature)."}, "notes": ["In our tests on crystals that have gaps under 1.5 eV and no Pb or Bi, the electronic permittivity was up to 40% off.", "The indices and the reflectance, at normal incidence, hold well below the gap and above the vibrations, and the polarisability is by Clausius and Mossotti's relation. A single permittivity is a mean over directions, and the single index and the reflectance follow from the mean electronic permittivity. The principal indices are listed lowest first, and the birefringence is their spread.", "Tensors have x along a and y in the plane of a and b, and a Born tensor is that of the atom at its site's listed position, with a row for each direction of the field.", "The listed frequencies are harmonic, at Γ and transverse, with each degenerate set given once. Stability away from Γ wasn't calculated."], "caution": "Some of these results are doubtful; see the notes after them.", "structure": {"cell": {"a": 3.564, "b": 12.023, "c": 4.46}, "sites": [["Ge", "4d", 0, 0.1433, 0], ["S", "4d", 0, 0.3379, 0.136]], "relaxed_in": "r²SCAN+rVV10", "starting_structure": "a calculated one from the Alexandria database"}, "values": {"static_permittivity": 12.5, "electronic_permittivity": 8.06, "ionic_permittivity": 4.44, "refractive_index": 2.84, "principal_refractive_indices": [2.592, 2.95, 2.962], "birefringence": 0.37, "reflectance_below_the_gap": 0.23, "electronic_polarisability_Å3_per_formula_unit": 8.0, "static_permittivity_tensor": [[15.7, 0, 0], [0, 8.14, 0], [0, 0, 13.7]], "electronic_permittivity_tensor": [[8.7, 0, 0], [0, 6.72, 0], [0, 0, 8.77]], "born_charges_e": [{"site": "Ge", "mean": 2.24, "tensor": [[2.75, 0, 0], [0, 1.54, -0.56], [0, 0.71, 2.42]]}, {"site": "S", "mean": -2.24, "tensor": [[-2.75, 0, 0], [0, -1.54, -0.72], [0, -1.31, -2.42]]}], "infrared_active_frequencies_cm-1": [114, 119, 224, 245, 279, 286, 309], "permittivity_that_each_adds": [0.23, 0.0, 2.33, 0.06, 1.34, 0.11, 0.37], "other_optical_frequencies_cm-1": [95, 245], "highest_polar_longitudinal_frequency_cm-1": 339}, "measured": ["Measured on GeS (Pnma): electronic permittivity 14.8 (along c).", "Measured on GeS (Pnma): refractive index 3.267 (at 589 nm).", "Measured on GeS (Pnma): refractive index 3.5 (single crystal, 298 K, zero-frequency limit, electronic part only).", "Measured on GeS (Pnma): static permittivity 25.1 (along c)."], "ground_state": {"method": "r²SCAN+rVV10", "program": "dft", "energy_above_hull_meV_per_atom": 80, "magnetic_order": "none"}, "notes_on_the_results": {"notes": ["Light that passes straight through the layers has indices of 2.950 and 2.962, which differ by 0.012. The least direct gap is only 1.44 eV in r²SCAN+rVV10, whose gaps are usually too narrow, so the electronic permittivity and the figures that grow with it may be too large. In our tests r²SCAN's ε∞ was 7% above measurement in GaAs, but 29% in Cu₂O, whose band edge has d states.", "For a field straight across the layers the static permittivity is 8.14. Of the 4.44 that the ions add to the mean permittivity, 2.33 comes from the vibration at 224 cm⁻¹ (kinetic energy 69% S and 31% Ge), 1.34 from that at 279 cm⁻¹ (72% S and 28% Ge) and 0.37 from that at 309 cm⁻¹ (75% S and 25% Ge). The lowest vibration that adds 0.1 or more is at 114 cm⁻¹ (76% Ge and 24% S), and adds 0.23. The polar vibrations' mean frequency, weighted by what each adds and taken over inverse squares, is 225 cm⁻¹.", "The lowest optical vibration's kinetic energy is 86% Ge and 14% S, and the highest one's 75% S and 25% Ge.", "In this method a strain lowers the structure's energy, so it is mechanically unstable, and these values are for it undistorted.", "The remaining notes are on the crystal's structure and ground state.", "Another structure of this formula, a measured one (COD 2107064) in space group Pnma, lies 60 meV per atom below the crystal.", "In r²SCAN+rVV10, a gap as narrow as this crystal's is often half the real one, or less."]}, "run_times": {"this_property": ["r²SCAN+rVV10 finite-difference Γ-point phonons with their ground state (4 atoms, 240 k-points): 25 s on 16 vCPUs (Intel Xeon).", "r²SCAN DFPT permittivity and Born charges with their ground state (4 atoms, 240 k-points, further k-points of its own for the field's response): 60 s on 4 vCPUs (Intel Xeon).", "Together these used 11 vCPU-minutes."]}}